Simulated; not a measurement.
{"formula": "ZnO", "space_group": "P6_3mc", "property": "relaxed structure and ground state", "method": {"name": "MS2", "program": "VASP 6.6.1", "in_general": "The crystal is relaxed with density functional theory in VASP, a plane-wave PAW code, using MS2, a meta-GGA functional, with spin. DFT starts from a learned potential's guess (PET-MAD or PET-OMat) where that lies near the starting structure, and from the starting structure too where the guess goes far. A few collinear magnetic orders are tried wherever a moment survives, and the relaxation keeps the starting symmetry unless such an order lowers it. All this is at 0 K, for perfectly ordered crystals, without zero-point energy, spin–orbit coupling, a Hubbard U or long-range dispersion forces. VASP gives the energies, forces and stresses, and our own optimiser moves the atoms and the cell, with the stress corrected for the finite cutoff. In our tests, runs on one structure settled in states up to 0.17 eV per atom apart, and volumes were up to 8% too small."}, "values": {"volume_Å3_per_atom": 11.77, "density_g_per_cm3": 5.74, "formation_energy_eV_per_atom": -1.412, "band_gap_eV": 0.75, "least_direct_gap_eV": 0.75, "magnetic_order": "none"}, "structure": {"cell": {"a": 3.231, "c": 5.211}, "sites": [["Zn", "2b", "1/3", "2/3", 0], ["O", "2b", "1/3", "2/3", 0.3793]], "relaxed_in": "MS2", "starting_structure": "a measured one from the Crystallography Open Database", "before_relaxation": {"space_group": "P6_3mc", "cell": {"a": 3.249, "c": 5.206}, "sites": [["Zn", "2b", "1/3", "2/3", 0], ["O", "2b", "1/3", "2/3", 0.379]]}}, "measured": ["Measured at 298 K: a = 3.249 Å and c = 5.206 Å (Schreyer et al., Journal of Applied Crystallography, 2014; COD 2300450). The relaxed volume is 1.0% smaller. In the measured cell, the relaxed fractional coordinates put every atom within 0.01 Å of its measured place."], "notes_on_the_results": {"notes": ["Relaxed ZnO: space group P6_3mc, 4 atoms in the primitive cell, 11.77 Å³ per atom, 5.74 g/cm³", "Neighbours: Zn has 4 O (3 at 1.97 and 1 at 1.98 Å) [ZnO₄ tetrahedron]. O has 4 Zn (3 at 1.97 and 1 at 1.98 Å). The shortest Zn–Zn distance is 3.20 Å.", "Formation energy: −1.412 eV per atom, from hcp Zn (space group P6_3/mmc) and O₂ molecules.", "Magnetism: no moments survive from a start with parallel spins.", "Band gap (MS2): 0.75 eV, direct, at Γ."]}, "run_times": {"this_calculation": ["VASP, MS2 single point, 3 runs (4 atoms): from 74 s (486 k-points) to 2.0 min (144 k-points, spin-polarised, light settings) on 4 vCPUs, summing to 4.6 min.", "The learned potential PET-OMat, finite-difference Hessian to precondition DFT's relaxation (4 atoms): 13 s on 4 vCPUs (AMD EPYC).", "VASP, MS2 relaxation (4 atoms, 245 k-points, 3 steps): 2.6 min on 4 vCPUs (AMD EPYC).", "VASP, MS2 single point with band energies (4 atoms, 486 k-points, bands at 221 k-points): 3.7 min on 4 vCPUs (Intel Xeon).", "Together these used 44 vCPU-minutes."]}}